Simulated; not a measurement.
{"formula": "KCu2H3", "space_group": "Cmcm", "property": "effective masses", "method": {"name": "r²SCAN without spin–orbit coupling or phonons, as the bare bands' conductivity masses, averaged over each edge's carriers at 300 K", "program": "Our DFT code and BoltzTraP2 26.3.1", "known_error": "In our tests against HSE06 with spin–orbit coupling, r²SCAN's mean masses were 8% off for the electrons of 12 semiconductors and 13% off for the holes of nine, which were mostly too light."}, "notes": ["A carrier's mass is the harmonic mean over directions.", "The distance to the next band is the least at one k-point, among the states within 0.1 eV of the edge.", "Coordinates of k are in the reciprocal axes of the conventional cell.", "The remaining notes are on the crystal's structure and ground state.", "The gap in r²SCAN is typically 20 to 30% too narrow, by our tests."], "caution": "Some of these results are doubtful; see the notes after them.", "structure": {"cell": {"a": 7.655, "b": 9.687, "c": 4.672}, "sites": [["K", "4c", 0, 0.1868, 0.25], ["Cu", "8e", 0.3398, 0, 0], ["H", "4c", 0, 0.5761, 0.25], ["H", "8g", 0.2269, 0.9161, 0.25]], "relaxed_in": "r²SCAN", "starting_structure": "a calculated one, made by putting other elements into a structure from the Materials Project or the Crystallography Open Database and relaxing it with the learned potential PET-OMat"}, "values": {"electron_mass_mₑ": 0.41, "electron_masses_by_direction_mₑ": {"along c": 0.25, "along a": 0.55, "along b": 0.68}, "electron_density_of_states_mass_mₑ": 0.72, "effective_density_of_conduction_states_at_300_K_per_cm3": 1.5e+19, "conduction_bottom_at": "zone-boundary point k = (0, 1, 0.5)", "distance_to_the_next_conduction_band_eV": 0.0, "hole_mass_mₑ": 1.2, "hole_masses_by_direction_mₑ": {"along c": 0.54, "along a": 2.9, "along b": 5.2}, "hole_density_of_states_mass_mₑ": 7.3, "effective_density_of_valence_states_at_300_K_per_cm3": 4.9e+20, "valence_top_at": "near k = (0.23, 0, 0.46)", "distance_to_the_next_valence_band_eV": 0.0}, "ground_state": {"method": "r²SCAN", "program": "our DFT code", "energy_above_hull_meV_per_atom": 44, "magnetic_order": "none"}, "repeats": [{"of": "a calculation of effective masses", "report": ["Carrier masses, on the structure that our DFT code relaxed, by BoltzTraP2 on VASP's bands in r²SCAN without spin–orbit coupling, whose gap is 1.88 eV. They are averaged over the carriers in all of a band edge's valleys at 300 K, with one relaxation time. Below, k is in the reciprocal axes of the conventional cell.", "Electrons, whose edge lies at the zone-boundary point k = (0, 1, 0.5): 0.25 mₑ along c, 0.55 along a and 0.69 along b, with a harmonic mean of 0.41. Their density-of-states mass, with all bands and valleys, is 0.72 mₑ. Two bands meet at the edge, to within 5 meV.", "Holes, whose edge lies at a point near k = (0.23, 0, 0.46): 0.54 mₑ along c, 2.88 along a and 5.21 along b, with a harmonic mean of 1.25. Their density-of-states mass, with all bands and valleys, is 7.28 mₑ. At the edge's own wavevector, the next band lies 0.11 eV lower. Among the states within 0.1 eV of the edge, that vertical distance falls to zero.", "Each run chooses its own uniform k-mesh, which here has 288 points, so part of any difference from another run may be the mesh's."], "run_times": {"this_calculation": ["BoltzTraP2, band interpolation and Boltzmann transport (12 atoms, 4 bands, 803 irreducible k-points): 24 s on 4 vCPUs (AMD EPYC)."]}}], "notes_on_the_results": {"notes": ["Two bands meet at the conduction bottom, to within 5 meV.", "A check of the slopes at some points suggests that the interpolation makes the holes about 8% too heavy."]}, "run_times": {"this_property": ["Our DFT code, r²SCAN single point with band energies, 2 runs (12 atoms, 54 k-points): 11 s (bands at 2 k-points) and 15 s (bands at 58 k-points) on 4 vCPUs (Intel Xeon).", "Our DFT code, r²SCAN single point with band energies, 5 runs (12 atoms, 54 k-points): from 7 s (bands at 254 k-points) to 17 s (bands at 320 k-points) on 16 vCPUs (Intel Xeon), summing to 66 s.", "BoltzTraP2, band interpolation and Boltzmann transport (12 atoms, 4 bands, 803 irreducible k-points): 24 s on 4 vCPUs (AMD EPYC).", "Together these used 21 vCPU-minutes."]}}